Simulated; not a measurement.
{"formula": "Ti2RhPd9", "space_group": "P4/mmm", "property": "relaxed structure and formation energy", "method": {"name": "r²SCAN", "program": "dft", "known_error": "On alloys and other crystals with few anions or none in our tests, it missed measured formation enthalpies by 0.05 eV per atom and volumes by 1.5% on average. Its competing phases and elements may have used any of our builds. Put on one zero, their energies agreed within 0.13 meV per atom in nine of ten, but about one magnetic run in fifty ended in another state."}, "notes": ["A learned potential took the relaxation's first steps, and DFT finished it. No distortion of lower symmetry was looked for, except any that an order of spins or orbitals brings, so the crystal may be unstable against one.", "The hull is built from a list of measured and predicted phases of these elements, in the same method. Most of those were relaxed by a learned potential and then loosely by DFT, which in a few left the potential's cell as it was.", "In our tests the cohesive energies of 22 transition metals missed by 0.4 eV per atom on average, and a compound carries its elements' errors in proportion.", "The states at the Fermi level are averaged over about 0.1 eV.", "A label such as Pd1 counts that element's sites, in the structure's order.", "The formation energy is relative to ω-Ti (lower in r²SCAN than its usual form), fcc Rh and fcc Pd (ferromagnetic in r²SCAN, unlike the real metal; the moments lower that metal by about 10 meV per Pd atom).", "Our list of phases has no other structure of this formula, so none was compared.", "The calculation leaves out spin–orbit coupling, which is strong on Rh, and can change or remove the moments, and with them the order and any gap.", "r²SCAN can give a metal moments that are too large, or that the real one lacks, and can choose the wrong order."], "structure": {"cell": {"a": 3.898, "c": 11.666}, "sites": [["Ti", "2g", 0, 0, 0.3294], ["Rh", "1a", 0, 0, 0], ["Pd", "1c", 0.5, 0.5, 0], ["Pd", "2e", 0, 0.5, 0.5], ["Pd", "2h", 0.5, 0.5, 0.3353], ["Pd", "4i", 0, 0.5, 0.1716]], "relaxed_in": "r²SCAN", "before_relaxation": {"source": "a calculated one from the Alexandria database", "space_group": "P4/mmm", "cell": {"a": 3.931, "c": 11.751}, "sites": [["Ti", "2g", 0, 0, 0.3296], ["Rh", "1a", 0, 0, 0], ["Pd", "1c", 0.5, 0.5, 0], ["Pd", "2e", 0, 0.5, 0.5], ["Pd", "2h", 0.5, 0.5, 0.3351], ["Pd", "4i", 0, 0.5, 0.1715]]}}, "values": {"formation_energy_eV_per_atom": -0.416, "energy_above_hull_meV_per_atom": 73, "cohesive_energy_eV_per_atom": 4.72, "band_gap_eV": 0.0, "states_at_fermi_level_per_eV_per_atom": 0.56, "unenhanced_sommerfeld_coefficient_mJ_per_K2_per_mol_of_atoms": 1.32, "density_g_per_cm3": 10.83, "volume_Å3_per_atom": 14.77, "magnetic_order": "antiferromagnetic", "kind_of_order_is_decided_in_this_method": true, "net_moment_μB_per_formula_unit": 0.0, "dimensions_of_bonding": 3, "is_polar": false, "nearest_neighbours_Å": {"Ti–Pd": 2.68, "Pd–Pd": 2.73, "Rh–Pd": 2.76}, "neighbours": {"Ti": "12 Pd (4 at 2.68, 4 at 2.76 and 4 at 2.79 Å) [cuboctahedron]", "Rh": "12 Pd (4 at 2.76 and 8 at 2.79 Å) [cuboctahedron]", "Pd1": "4 Rh at 2.76 Å and 8 Pd at 2.79 Å [cuboctahedron]", "Pd2": "8 Pd (4 at 2.74 and 4 at 2.76 Å) and 4 Ti at 2.79 Å [cuboctahedron]", "Pd3": "8 Pd (4 at 2.73 and 4 at 2.74 Å) and 4 Ti at 2.76 Å [cuboctahedron]", "Pd4": "2 Ti at 2.68 Å, 8 Pd (2 at 2.73, 4 at 2.76 and 2 at 2.79 Å) and 2 Rh at 2.79 Å [cuboctahedron]"}, "shortest_distances_of_other_pairs_Å": {"Ti–Rh": 3.84, "Ti–Ti": 3.9, "Rh–Rh": 3.9}, "lowest_mixture_of_other_formulas": [{"formula": "TiPd5", "space_group": "Cmmm", "share_of_atoms": 0.722, "formation_energy_eV_per_atom": -0.491, "structure_is_by_analogy": true}, {"formula": "TiPd8", "space_group": "I4/mmm", "share_of_atoms": 0.167, "formation_energy_eV_per_atom": -0.357, "structure_is_by_analogy": true}, {"formula": "TiRh3", "space_group": "Pm-3m", "share_of_atoms": 0.111, "formation_energy_eV_per_atom": -0.671, "structure_is_from": "the Materials Project"}], "energy_above_that_mixture_meV_per_atom": 73}, "run_times": {"relaxation_and_ground_state": ["The learned potential PET-MAD, first guess at the structure, which DFT may not use (12 atoms): 17 s on 4 vCPUs (AMD EPYC).", "r²SCAN single point, 4 runs (12 atoms): from 23 s (256 k-points, light settings) to 53 s (256 k-points, spin-polarised, light settings) on 4 vCPUs (Intel Xeon), summing to 2.2 min.", "r²SCAN single point, 11 runs (spin-polarised): from 11 s (24 atoms, 128 k-points, light settings) to 2.0 min (24 atoms, 270 k-points) on 16 vCPUs, summing to 5.9 min.", "r²SCAN relaxation, 5 runs (4 steps): from 7 s (12 atoms, 486 k-points) to 2.6 min (24 atoms, 120 k-points, spin-polarised) on 16 vCPUs, summing to 3.2 min.", "r²SCAN relaxation (24 atoms, 120 k-points, spin-polarised, 5 steps): 29 min on 16 vCPUs (Intel Xeon).", "r²SCAN single point, 2 runs (24 atoms, 270 k-points, spin-polarised): 5.1 to 6.4 min each on 32 vCPUs (Intel Xeon).", "r²SCAN single point with band energies (24 atoms, 270 k-points, bands at 120 k-points, spin-polarised): 66 s on 16 vCPUs (AMD EPYC).", "Together these used 17 vCPU-hours."]}}